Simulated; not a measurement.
{"formula": "Ga2NpCl6", "space_group": "P4_2/mnm", "property": "relaxed structure and formation energy", "method": {"name": "r²SCAN+U (U = 1 eV on Np)", "program": "dft", "known_error": "On 18 oxides and halides of Np and Pu in our tests, each left out of the fit of its elements' energies, it missed measured formation enthalpies by 0.04 eV per atom on average, but, partly against estimated enthalpies, it put some halides 0.05 to 0.27 too low."}, "notes": ["A learned potential took the relaxation's first steps, and DFT finished it. No distortion of lower symmetry was looked for, except any that an order of spins or orbitals brings, so the crystal may be unstable against one.", "The values with spin–orbit coupling rest on a further run, with no atom moved and the spins started along c. All the others leave it out.", "The hull is built from a list of measured and predicted phases of these elements, in the same method. Most of those were relaxed by a learned potential and then loosely by DFT, which in a few left the potential's cell as it was.", "The energies of the metals with a U, and of O₂, F₂ and Cl₂, each have a shift that is fitted to measured formation enthalpies.", "In our tests on halides, partly against estimated enthalpies, the method favoured trivalent Np too much, by up to 0.25 eV per atom, which bears on the energy above the hull.", "A label such as Cl1 counts that element's sites, in the structure's order.", "The formation energy is relative to α-Ga, Np's fitted energy and Cl₂'s fitted energy.", "Our list of phases has no other structure of this formula, so none was compared.", "The moments on neptunium are the spins alone, without the orbital moment, which opposes the spin and is usually as large or larger. The real moments on neptunium, and their order, may be quite different, or they may vanish.", "Neptunium has no stable isotope, so this crystal is radioactive.", "Its gap is called direct or indirect in the zone of the magnetic cell, which is twice as large as the crystal's primitive cell and folds its bands.", "The formation energy isn't corrected for spin–orbit coupling.", "In our tests on NpO₂ and PuO₂, the gap in r²SCAN+U was 0.9 to 1.4 eV too narrow (against the measured gaps in McCleskey et al., J. Appl. Phys. 113, 013515, 2013).", "r²SCAN+U can choose the wrong magnetic order, or give one to a crystal that really has none."], "caution": "Some of these results are doubtful; see the notes after them.", "values": {"formation_energy_eV_per_atom": -1.483, "energy_above_hull_meV_per_atom": 210, "band_gap_eV": 1.24, "gap_is_direct": false, "least_direct_gap_eV": 1.27, "density_g_per_cm3": 3.34, "volume_Å3_per_atom": 32.51, "magnetic_order": "antiferromagnetic", "kind_of_order_is_decided_in_this_method": false, "net_moment_μB_per_formula_unit": 0.0, "band_gap_with_spin_orbit_eV": 1.24, "dimensions_of_bonding": 3, "is_polar": false, "nearest_neighbours_Å": {"Np–Cl": 2.6, "Ga–Cl": 2.88}, "neighbours": {"Ga": "6 Cl (2 at 2.88, 2 at 3.03 and 2 at 3.07 Å) [GaCl₆ octahedron, angles 76 to 96°]", "Np": "6 Cl (2 at 2.60 and 4 at 2.64 Å) [NpCl₆ octahedron, angles 85 to 95°]", "Cl1": "1 Np at 2.60 Å and 2 Ga at 3.07 Å", "Cl2": "1 Np at 2.64 Å and 2 Ga at 2.88 and 3.03 Å"}, "lowest_mixture_of_other_formulas": [{"formula": "GaCl2", "space_group": "C2/m", "share_of_atoms": 0.5, "formation_energy_eV_per_atom": -1.199, "structure_is_by_analogy": true}, {"formula": "NpCl3", "space_group": "P6_3/m", "share_of_atoms": 0.444, "formation_energy_eV_per_atom": -2.461, "structure_is_from": "the Materials Project"}, {"formula": "Ga", "share_of_atoms": 0.056}], "energy_above_that_mixture_meV_per_atom": 210}, "structure": {"cell": {"a": 6.79, "c": 12.692}, "sites": [["Ga", "4e", 0, 0, 0.3315], ["Np", "2a", 0, 0, 0], ["Cl", "4f", 0.2708, 0.2708, 0], ["Cl", "8j", 0.3148, 0.3148, 0.3467]], "relaxed_in": "r²SCAN+U (U = 1 eV on Np)", "before_relaxation": {"source": "a calculated one from the Alexandria database", "space_group": "P4_2/mnm", "cell": {"a": 6.811, "c": 12.843}, "sites": [["Ga", "4e", 0, 0, 0.3307], ["Np", "2a", 0, 0, 0], ["Cl", "4f", 0.2706, 0.2706, 0], ["Cl", "8j", 0.3159, 0.3159, 0.348]]}}, "notes_on_the_results": {"notes": ["The lowest orders that were compared lie within 1 meV per magnetic atom of each other, so in this method the crystal would order only below about 10 K, if at all, unless other pairs of spins couple more strongly.", "Through its 6 Cl, Ga shares edges with 1 Ga and 1 Np, and corners with 4 Ga (Ga–Cl–Ga 125°) and 4 Np. Through its 6 Cl, Np shares edges with 2 Ga, and corners with 8 Ga.", "The GaCl₂ in the mixture lies 32 meV per atom below a measured form, which is in space group Pnna (COD 2107309).", "The magnetic order is undecided, since the lowest states are too close to rank with confidence.", "The gap depends on the order: in r²SCAN+U and on the same k-points, another state, with a net moment of 3.0 μB per formula unit, has a gap that is 0.15 eV narrower.", "Occupations of the f shells' natural orbitals, out of 1 for each spin, with U = 1 eV on Np: Np, majority 1.00 × 3, 0.16, 0.15, 0.14, 0.00 and minority 0.10 × 2, 0.09, 0.03 × 3, 0.00. These 5f orbitals are found without spin–orbit coupling, which would mix them, so the real states are combinations of them.", "The electrons with a U may settle in several states, and this is the lowest that a search found in this cell."]}, "run_times": {"relaxation_and_ground_state": ["The learned potential PET-OMat, first guess at the structure, which DFT may not use (18 atoms): 8 s on 4 vCPUs (AMD EPYC).", "r²SCAN+U single point, 8 runs: from 36 s (18 atoms, 16 k-points, light settings) to 1.7 min (36 atoms, 4 k-points, spin-polarised, light settings) on 4 vCPUs (Intel Xeon), summing to 8.9 min.", "r²SCAN+U single point, 3 runs (36 atoms, spin-polarised, light settings): from 23 s (8 k-points) to 69 s (18 k-points) on 16 vCPUs (Intel Xeon), summing to 2.6 min.", "r²SCAN+U search for the lowest filling of the orbitals, 2 runs (spin-polarised, light settings): 37 s (18 atoms, 8 k-points) and 92 s (36 atoms, 4 k-points) on 4 vCPUs (Intel Xeon).", "r²SCAN+U relaxation, 3 runs (spin-polarised): from 80 s (18 atoms, 16 k-points, 9 steps) to 3.2 min (36 atoms, 32 k-points, 2 steps) on 16 vCPUs (Intel Xeon), summing to 5.9 min.", "r²SCAN+U single point with band energies, 3 runs (36 atoms, spin-polarised): from 93 s (8 k-points, bands at 14 k-points) to 3.1 min (32 k-points, bands at 46 k-points) on 16 vCPUs (Intel Xeon), summing to 6.8 min.", "r²SCAN+U+SOC single point with band energies (36 atoms, 8 k-points, bands at 14 k-points): 15 min on 32 vCPUs (Intel Xeon).", "Together these used 13 vCPU-hours."]}}